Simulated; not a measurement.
{"formula": "YSc2Pd4Ga", "space_group": "R-3m", "property": "optical response and colour of a metal", "method": {"name": "r²SCAN", "program": "dft", "known_error": "In our tests on 21 metals, its reflectance near 633 nm missed the measured one by 4 percentage points in the median, but by 19 to 28 in copper, TiN and AuAl₂, and in an earlier test by 38 in VN."}, "notes": ["The spectrum is that of independent particles, without local fields or spin–orbit coupling. The free electrons' damping isn't calculated, but taken as 0.1 eV. The transitions between bands are smeared by 0.1 eV, and their lifetimes, which would smooth peaks and dips, are left out.", "A reflectance is a flat surface's at normal incidence, and the colour is that of its mirror reflection in daylight. They and ε are means over polarisations. The film is free-standing and has that mean ε, and the sunlight is AM1.5G. The sphere is far smaller than the wavelength, and a value for a range is a mean over photon energy.", "The lowest plasmon is taken as the first energy at which ε₁ rises through zero with an ε₂ under 2, or under 5 if that zero is sharp. The strongest peak of energy loss can lie far higher. Over 8 eV ε₁ often grazes zero, so the plasmon can be many eV wide, and another zero could have counted. Its energy hasn't been tested against measurement."], "structure": {"cell": {"a": 4.595, "c": 23.765}, "sites": [["Y", "3a", 0, 0, 0], ["Sc", "6c", 0, 0, 0.2409], ["Pd", "6c", 0, 0, 0.1271], ["Pd", "6c", 0, 0, 0.393], ["Ga", "3b", 0, 0, 0.5]], "relaxed_in": "r²SCAN", "starting_structure": "a calculated one from the Alexandria database"}, "values": {"unscreened_plasma_energy_of_free_electrons_eV": 3.56, "least_unscreened_plasma_energy_over_polarisations_eV": 3.5, "polarisation_of_plasmon_and_onset": "none, as they are those of the mean ε", "lowest_plasmon_eV": 11.83, "interband_onset_eV": null, "reflectance_percent": {"450 nm": 39, "550 nm": 45, "633 nm": 56, "650 nm": 58}, "permittivity_at_633_nm": {"ε1": -5.1, "ε2": 11}, "interband_ε2": {"0.5 eV": 128, "0.75 eV": 51, "1 eV": 33, "1.25 eV": 18, "1.5 eV": 16, "2 eV": 9.9, "3 eV": 8.2, "5 eV": 12}, "plasmonic_quality_−ε1/ε2_at_633_nm": 0.48, "colour_CIELAB": {"L*": 74, "a*": 4, "b*": 8, "C*": 9}, "sunlight_absorbed_by_an_opaque_piece_percent": 41, "daylight_through_a_10_nm_film_percent": 41, "width_of_hyperbolic_range_eV": 0.0, "absorption_of_a_small_sphere_in_water_um2_per_um3": {"400 to 700 nm": 24, "700 to 1350 nm": 6.5}, "mean_interband_ε2_from_800_to_2500_nm": 41}, "ground_state": {"method": "r²SCAN", "program": "dft", "energy_above_hull_meV_per_atom": 78, "magnetic_order": "none"}, "notes_on_the_results": {"notes": ["The free electrons' plasma energy is 3.56 eV (3.5 across c and 3.7 along c). The mean ε₁ first rises through zero at 2.56 eV, but with an ε₂ of 9.2 that is too damped to count as a plasmon. The lowest zero that is sharp, or has little loss, is the plasmon at 11.83 eV.", "Up to 8 eV, the mean ε₂ of the transitions between bands has a local peak of 14 at 5.1 eV. It is already over 1 at 0.3 eV, the lowest energy that is looked at, so no onset is given. A clear window, in which it stays under 1 just above the plasmon, is looked for only where the plasmon lies under 5 eV.", "At 633 nm, depending on the polarisation, it reflects 53% across c and 61% along c, a contrast of 7 points by the unrounded values.", "The absorption of a small sphere of it in water has no strong, clear peak between 0.5 and 5 eV. The sphere's plasmon needs ε₁ near −3.5 and a small ε₂.", "From 2.34 eV to 2.90 eV, ε₁ is negative for one polarisation and positive for another, and that is the widest of several such stretches. But to count as hyperbolic it has to be larger in size than ε₂ in both, and no such range is 0.05 eV wide. Within that stretch it comes nearest at 2.71 eV, where ε is 1.5 + 9.2i across c and −1.3 + 8.2i along c."]}, "run_times": {"this_property": ["r²SCAN single point with independent-particle optics (8 atoms, 500 k-points, 138 bands, k·p interpolation between the k-points): 64 s on 4 vCPUs (AMD EPYC)."]}}